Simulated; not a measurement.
{"formula": "TiPN3", "space_group": "P-1", "property": "effective masses", "method": {"name": "r²SCAN without spin–orbit coupling or phonons, as the bare bands' conductivity masses, averaged over each edge's carriers at 300 K", "program": "The DFT code and BoltzTraP2 26.3.1"}, "notes": ["A carrier's mass is the harmonic mean over directions.", "The distance to the next band is the least at one k-point, among the states within 0.1 eV of the edge.", "Coordinates of k are in the reciprocal axes of the conventional cell."], "caution": "Some of these results are doubtful; see the notes after them.", "values": {"electron_mass_mₑ": 0.75, "electron_masses_by_direction_mₑ": {"at 20° from b": 0.45, "at 21° from a": 0.61, "at 4° from the normal to the ab plane": 8.2}, "electron_density_of_states_mass_mₑ": 1.5, "effective_density_of_conduction_states_at_300_K_per_cm3": 4.5e+19, "conduction_bottom_at": "zone-boundary point k = (0, 0, 0.5)", "distance_to_the_next_conduction_band_eV": 0.27, "hole_mass_mₑ": 1.3, "hole_masses_by_direction_mₑ": {"at 9° from b": 0.67, "at 10° from a": 1.6, "at 8° from the normal to the ab plane": 3.7}, "hole_density_of_states_mass_mₑ": 4.2, "effective_density_of_valence_states_at_300_K_per_cm3": 2.2e+20, "valence_top_at": "near k = (−0.49, 0.01, 0.14)", "distance_to_the_next_valence_band_eV": 0.69}, "structure": {"cell": {"a": 2.851, "b": 5.626, "c": 6.397, "alpha": 100.5, "beta": 102.76, "gamma": 90.84}, "sites": [["Ti", "2i", 0.187, 0.3067, 0.3182], ["P", "2i", 0.4204, 0.2132, 0.8234], ["N", "2i", 0.0048, 0.7469, 0.0305], ["N", "2i", 0.3463, 0.4125, 0.6608], ["N", "2i", 0.3568, 0.9314, 0.6971]], "relaxed_in": "r²SCAN", "starting_structure": "a calculated one from the Alexandria database"}, "ground_state": {"method": "r²SCAN", "program": "dft", "energy_above_hull_meV_per_atom": 109, "magnetic_order": "none"}, "notes_on_the_results": {"notes": ["HSE06 puts the valence top near k = (0.13, 0.47, −0.53), so the holes' masses may differ from these.", "The gap of these bands, 0.86 eV, is well under HSE06's with spin–orbit coupling, 1.64, so their edges may be other states than the real ones, or have other shapes.", "The remaining notes are on the crystal's structure and ground state.", "The crystal lies 109 meV per atom above another structure of this formula, one from our own calculations in space group C2/c.", "At its size, the gap in r²SCAN is typically 20 to 40% too narrow, by our tests, and can be under half the real one."], "on_the_method": {"known_error": "These bands' gap is far from HSE06's, which our tests don't cover, and a light band's mass can then be off by a factor of two or more."}}, "run_times": {"this_property": ["r²SCAN single point with band energies, 5 runs (10 atoms, 240 k-points): from 7 s (bands at 266 k-points) to 17 s (bands at 292 k-points) on 16 vCPUs (Intel Xeon), summing to 62 s.", "r²SCAN single point with band energies (10 atoms, 240 k-points, bands at 1 k-point): 17 s on 4 vCPUs (Intel Xeon).", "BoltzTraP2, band interpolation and Boltzmann transport (10 atoms, 4 bands, 825 irreducible k-points): 26 s on 4 vCPUs (AMD EPYC).", "Together these used 19 vCPU-minutes."]}}